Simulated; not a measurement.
{"formula": "Pt2Bi", "space_group": "C2/m", "property": "Bader charges", "method": {"name": "r²SCAN, with Bader's analysis of the density", "program": "our DFT code", "known_error": "In our tests on over 100 crystals, our DFT code's and VASP's mean charges of an element differed by 0.01 e in the median, and by about 0.3 e at most, in perchlorates, where our DFT code's match a calculation with all the electrons."}, "notes": ["Sites are numbered by element in the order of the structure's list, and are given only where an element's atoms differ by 0.05 e or more.", "A Bader charge is not an oxidation state: in a salt it's usually smaller, and in an alloy it also counts how the atoms share the space.", "Our own script averages the atoms' charges, and gives any maximum of the density on a bond between two like atoms of a non-metal or metalloid to those atoms.", "Electrons between the atoms, as in an electride, count as an atom's unless the density has a maximum there.", "The values leave out spin–orbit coupling."], "structure": {"cell": {"a": 8.314, "b": 4.164, "c": 7.547, "beta": 105.67}, "sites": [["Pt", "4i", 0.0838, 0, 0.1941], ["Pt", "4i", 0.3645, 0, 0.0639], ["Bi", "4i", 0.1972, 0, 0.6718]], "relaxed_in": "r²SCAN", "starting_structure": "a calculated one from the Alexandria database"}, "values": {"mean_charges_e": {"Pt": -0.37, "Bi": 0.74}, "charges_of_unlike_sites_e": {"Pt1": -0.47, "Pt2": -0.27}, "mean_basin_volumes_Å3": {"Pt": 19.1, "Bi": 24.7}}, "ground_state": {"method": "r²SCAN", "program": "our DFT code", "energy_above_hull_meV_per_atom": 60, "magnetic_order": "none"}, "run_times": {"this_property": ["Our DFT code, r²SCAN single point with Bader charges (6 atoms, 768 k-points): 32 s on 4 vCPUs (AMD EPYC)."]}}